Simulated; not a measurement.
{"formula": "NaInOS", "space_group": "Pmc2_1", "property": "effective masses", "method": {"name": "r²SCAN without spin–orbit coupling or phonons, as the bare bands' conductivity masses, averaged over each edge's carriers at 300 K", "program": "Our DFT code and BoltzTraP2 26.3.1", "known_error": "In our tests against HSE06 with spin–orbit coupling, r²SCAN's mean masses were 8% off for the electrons of 12 semiconductors and 13% off for the holes of nine, which were mostly too light."}, "notes": ["A carrier's mass is the harmonic mean over directions.", "The distance to the next band is the least at one k-point, among the states within 0.1 eV of the edge.", "The remaining notes are on the crystal's structure and ground state.", "The gap of an oxide of Zn, Cd, In or tetravalent Sn in r²SCAN is often half the real one."], "structure": {"cell": {"a": 3.938, "b": 7.309, "c": 5.914}, "sites": [["Na", "2a", 0, 0.2054, 0], ["In", "2b", 0.5, 0.371, 0.4203], ["O", "2b", 0.5, 0.3764, 0.0701], ["S", "2a", 0, 0.1871, 0.5243]], "relaxed_in": "r²SCAN", "starting_structure": "a calculated one from the Open Quantum Materials Database"}, "values": {"electron_mass_mₑ": 0.32, "electron_masses_by_direction_mₑ": {"along a": 0.28, "along c": 0.34, "along b": 0.36}, "electron_density_of_states_mass_mₑ": 0.31, "effective_density_of_conduction_states_at_300_K_per_cm3": 4.4e+18, "conduction_bottom_at": "Γ", "distance_to_the_next_conduction_band_eV": 2.1, "hole_mass_mₑ": 2.0, "hole_masses_by_direction_mₑ": {"along c": 1.1, "along b": 3.0, "along a": 3.9}, "hole_density_of_states_mass_mₑ": 3.6, "effective_density_of_valence_states_at_300_K_per_cm3": 1.7e+20, "valence_top_at": "Γ", "distance_to_the_next_valence_band_eV": 0.0}, "ground_state": {"method": "r²SCAN", "program": "our DFT code", "energy_above_hull_meV_per_atom": 82, "magnetic_order": "none"}, "repeats": [{"of": "a calculation of effective masses", "report": ["Carrier masses, on the structure that our DFT code relaxed, by BoltzTraP2 on VASP's bands in r²SCAN without spin–orbit coupling, whose gap is 2.47 eV. They are averaged over the carriers in all of a band edge's valleys at 300 K, with one relaxation time.", "Electrons, whose edge lies at Γ: 0.28 mₑ along a, 0.34 along c and 0.36 along b, with a harmonic mean of 0.32. Their density-of-states mass, with all bands and valleys, is 0.31 mₑ. At the edge's own wavevector, the next band lies 2.23 eV higher. Among the states within 0.1 eV of the edge, that vertical distance falls to about 2.09 eV.", "Holes, whose edge lies at Γ: 1.09 mₑ along c, 2.97 along b and 4.12 along a, with a harmonic mean of 2.01. Their density-of-states mass, with all bands and valleys, is 3.52 mₑ. At the edge's own wavevector, the next band lies 0.14 eV lower. Among the states within 0.1 eV of the edge, that vertical distance falls to zero.", "Each run chooses its own uniform k-mesh, which here has 280 points, so part of any difference from another run may be the mesh's."], "run_times": {"this_calculation": ["BoltzTraP2, band interpolation and Boltzmann transport (8 atoms, 5 bands, 703 irreducible k-points): 21 s on 4 vCPUs (AMD EPYC)."]}}], "run_times": {"this_property": ["Our DFT code, r²SCAN single point with band energies, 2 runs (8 atoms, 48 k-points): 23 s (bands at 60 k-points) and 26 s (bands at 147 k-points) on 4 vCPUs (Intel Xeon).", "Our DFT code, r²SCAN single point with band energies, 4 runs (8 atoms, 48 k-points): from 10 s (bands at 320 k-points) to 15 s (bands at 278 k-points) on 16 vCPUs, summing to 48 s.", "BoltzTraP2, band interpolation and Boltzmann transport (8 atoms, 5 bands, 703 irreducible k-points): 20 s on 4 vCPUs (AMD EPYC).", "Together these used 17 vCPU-minutes."]}}